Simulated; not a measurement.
{"formula": "AuSiF6", "space_group": "P-1", "property": "relaxed structure and formation energy", "method": {"name": "r²SCAN", "program": "dft", "known_error": "On layered and molecular crystals in our tests, it missed measured formation enthalpies by 0.09 eV per atom on average, and without dispersion forces made volumes 4% too large. Its competing phases and elements may have used any of our builds. Put on one zero, their energies agreed within 0.13 meV per atom in nine of ten, but about one magnetic run in fifty ended in another state."}, "notes": ["The values with spin–orbit coupling rest on a further run, with no atom moved and the spins started along c. All the others leave it out.", "The hull is built from a list of measured and predicted phases of these elements, in the same method. Most of those were relaxed by a learned potential and then loosely by DFT, which in a few left the potential's cell as it was.", "In our tests the cohesive energies of 22 transition metals missed by 0.4 eV per atom on average, and a compound carries its elements' errors in proportion.", "A label such as F1 counts that element's sites, in the structure's order.", "The formation energy is relative to fcc Au, diamond Si and F₂ molecules.", "Our list of phases has no other structure of this formula, so none was compared.", "Its gap is called direct or indirect in the zone of the magnetic cell, which is twice as large as the crystal's primitive cell and folds its bands.", "With spin–orbit coupling a gap in r²SCAN is usually too narrow, so it needn't be nearer the real one than the gap without.", "r²SCAN can choose the wrong magnetic order, or give one to a crystal that really has none."], "caution": "Some of these results are doubtful; see the notes after them.", "structure": {"cell": {"a": 4.813, "b": 5.432, "c": 5.123, "alpha": 66.88, "beta": 89.76, "gamma": 58.04}, "sites": [["Au", "1a", 0, 0, 0], ["Si", "1f", 0.5, 0, 0.5], ["F", "2i", 0.1296, 0.1753, 0.2501], ["F", "2i", 0.2623, 0.1602, 0.7162], ["F", "2i", 0.4837, 0.3345, 0.3256]], "relaxed_in": "r²SCAN", "before_relaxation": {"source": "a guess, made by putting other elements into a known structure and scaling its cell", "space_group": "P-1", "cell": {"a": 5.113, "b": 5.177, "c": 5.443, "alpha": 62.46, "beta": 89.83, "gamma": 61.62}, "sites": [["Au", "1a", 0, 0, 0], ["Si", "1f", 0.5, 0, 0.5], ["F", "2i", 0.133, 0.114, 0.25], ["F", "2i", 0.247, 0.123, 0.748], ["F", "2i", 0.39, 0.471, 0.263]]}}, "values": {"formation_energy_eV_per_atom": -2.448, "energy_above_hull_meV_per_atom": 54, "cohesive_energy_eV_per_atom": 4.12, "band_gap_eV": 1.62, "gap_is_direct": false, "least_direct_gap_eV": 1.63, "density_g_per_cm3": 5.58, "volume_Å3_per_atom": 12.61, "magnetic_order": "antiferromagnetic", "kind_of_order_is_decided_in_this_method": true, "net_moment_μB_per_formula_unit": 0.0, "formation_energy_with_spin_orbit_eV_per_atom": -2.448, "band_gap_with_spin_orbit_eV": 1.49, "dimensions_of_bonding": 2, "is_polar": false, "nearest_neighbours_Å": {"Si–F": 1.64, "Au–F": 2.13}, "neighbours": {"Au": "6 F (2 at 2.13, 2 at 2.15 and 2 at 2.77 Å) [AuF₄ square, angles 83 to 97°; 2 more F at 3.13 Å]", "Si": "6 F (2 at 1.64 and 4 at 1.73 Å) [SiF₆ octahedron]", "F1": "1 Si at 1.73 Å and 1 Au at 2.13 Å (Si–F–Au 132°)", "F2": "1 Si at 1.73 Å and 1 Au at 2.15 Å (Si–F–Au 129°)", "F3": "1 Si at 1.64 Å and 1 Au at 2.77 Å (Si–F–Au 139°)"}, "shortest_distances_of_other_pairs_Å": {"Au–Si": 3.51}, "lowest_mixture_of_other_formulas": [{"formula": "SiF4", "space_group": "I-43m", "share_of_atoms": 0.625, "formation_energy_eV_per_atom": -3.381, "structure_is_from": "the Materials Project"}, {"formula": "Au3F8", "space_group": "P2_1/c", "share_of_atoms": 0.344, "formation_energy_eV_per_atom": -1.132, "structure_is_from": "the Materials Project"}, {"formula": "Au", "share_of_atoms": 0.031}], "energy_above_that_mixture_meV_per_atom": 54}, "notes_on_the_results": {"notes": ["DFT reaches this structure both by itself and after a learned potential has taken the relaxation's first steps. No distortion of lower symmetry was looked for, except any that an order of spins or orbitals brings, so the crystal may be unstable against one.", "The lowest orders that were compared lie within 1 meV per magnetic atom of each other, so in this method the crystal would order only below about 10 K, if at all, unless other pairs of spins couple more strongly.", "The crystal's relaxation moved far from the starting structure.", "Through its 6 F, Au shares corners with 6 Si. Through its 6 F, Si shares corners with 6 Au.", "The strongest bonds, judged by their lengths, form layers, and the shortest contact between those is Au–F at 2.77 Å.", "Without a U, the gap in r²SCAN of a compound with moments on an open d shell can be several times too narrow."]}, "run_times": {"relaxation_and_ground_state": ["The learned potential PET-MAD, first guess at the structure, which DFT may not use (8 atoms): 15 s on 4 vCPUs (Intel Xeon).", "r²SCAN single point, 10 runs (8 atoms): from 6 s (100 k-points, light settings) to 18 s (120 k-points, spin-polarised, light settings) on 4 vCPUs, summing to 2.6 min.", "r²SCAN single point, 14 runs (spin-polarised, light settings): from 5 s (16 atoms, 50 k-points) to 15 s (16 atoms, 147 k-points) on 16 vCPUs (AMD EPYC), summing to 2.0 min.", "r²SCAN relaxation, 8 runs (spin-polarised): from 6 s (8 atoms, 100 k-points, 2 steps) to 22 s (16 atoms, 90 k-points, 11 steps) on 16 vCPUs (AMD EPYC), summing to 2.1 min.", "r²SCAN single point with band energies, 3 runs (16 atoms, spin-polarised): from 7 s (32 k-points, bands at 13 k-points) to 32 s (192 k-points, bands at 179 k-points) on 16 vCPUs (AMD EPYC), summing to 61 s.", "r²SCAN+SOC single point with band energies, 2 runs (16 atoms, 32 k-points): 45 s (bands at 13 k-points) and 7.0 min (with a search for the band edges over many further k-points) on 16 vCPUs (AMD EPYC).", "Together these used 3.6 vCPU-hours."]}}